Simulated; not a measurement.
{"formula": "KPb2Cl5", "space_group": "Pbam", "property": "the electronic and static permittivities, Born charges and optical vibrations at Γ", "method": {"name": "the dielectric response, starting from the crystal as relaxed in BLYP", "program": "our DFT code", "run_in": "BLYP", "as_run": ["Our DFT code calculated the response to a field and the vibrations at Γ by perturbation theory in BLYP, for the relaxed crystal."], "by_quantity": ["birefringence: BLYP, of the electrons alone, at long wavelengths; in size", "refractive index: BLYP, of the electrons alone, at long wavelengths"], "in_general": "Perturbation theory gives the electronic permittivity and, except in most magnets, the Born charges. Where it can't take the ground state's functional, another stands in. Harmonic vibrations give the ions' part. Against measurements, r²SCAN's electronic permittivity was typically 5% off (HSE06's 2%), at worst 31% high or 66% low, and the top frequency 3%. Across 120 crystals, r²SCAN's static permittivity was typically 4% off below 20, and 21% above. Our DFT code gives the electrons' response and force constants. A repeat uses VASP. Our own scripts take slopes where runs give only forces or Berry phases, impose symmetry and sum rules, find the modes, and apply Gonze and Lee's formulas."}, "notes": ["Our DFT code calculated the response to a field and the vibrations at Γ by perturbation theory in BLYP, for the relaxed crystal."], "caution": "Some of these results are doubtful; see the notes after them.", "structure": {"cell": {"a": 9.893, "b": 12.716, "c": 8.96}, "sites": [["K", "4g", 0.1054, 0.3283, 0], ["Pb", "4e", 0, 0, 0.2363], ["Pb", "4h", 0.0709, 0.6649, 0.5], ["Cl", "4f", 0, 0.5, 0.2836], ["Cl", "4g", 0.1765, 0.0633, 0], ["Cl", "4h", 0.1572, 0.1093, 0.5], ["Cl", "8i", 0.1306, 0.7933, 0.2304]], "relaxed_in": "BLYP", "starting_structure": "a measured one from the Crystallography Open Database"}, "values": {"electronic_permittivity": 3.31, "static_permittivity": 16.7, "refractive_index": 1.819, "birefringence": 0.149, "lowest_optical_vibration_at_Γ_in_cm⁻¹": 19, "highest_vibration_at_Γ_without_the_longitudinal_shift_in_cm⁻¹": 209, "highest_vibration_at_Γ_with_the_longitudinal_shift_in_cm⁻¹": 211}, "notes_on_the_results": {"notes": ["Electronic permittivity ε∞, with the ions held: 3.00 along a, 3.53 along b and 3.40 along c, with a mean of 3.31. Well below the gap and above the vibrations, the mean gives a refractive index of 1.819, and the birefringence is 0.149.", "Born charges in e, as means over directions, with their range over an element's sites: K +1.31, Pb +2.94 to +3.06, Cl −1.55 to −1.37.", "Static permittivity, with the ions free and the cell held: 9.58 along a, 25.0 along b and 15.5 along c, with a mean of 16.7. Of the 13.4 that the ions add to the mean, 2.73 comes from the vibration at 65 cm⁻¹ (kinetic energy 47% Cl, 27% Pb and 26% K), 1.94 from that at 70 cm⁻¹ (76% K and 22% Cl) and 1.62 from that at 75 cm⁻¹ (79% Cl and 20% Pb). The lowest vibration that adds 0.1 or more is at 19 cm⁻¹ (49% Cl and 48% Pb), and adds 0.28. The polar vibrations' mean frequency, weighted by what each adds and taken over inverse squares, is 61 cm⁻¹.", "Optical vibrations at Γ, without the longitudinal shift, run from 19 to 209 cm⁻¹, and number 93. The lowest one's kinetic energy is 49% Cl and 48% Pb, and the highest one's 92% Cl. With the field that a long polar wave brings, the highest frequency in any direction is 211 cm⁻¹, and that vibration's kinetic energy is 86% Cl and 12% Pb.", "The lowest frequency is too near zero to tell whether the crystal would distort, since for such a vibration a real one under 20 cm⁻¹ can't be told from an imaginary one."], "on_the_method": {"caveats": ["The lowest frequency is too near zero to tell whether the crystal would distort, since for such a vibration a real one under 20 cm⁻¹ can't be told from an imaginary one."]}}, "run_times": {"this_calculation": ["Our DFT code, BLYP DFPT Γ-point phonons, permittivity and Born charges with their ground state (32 atoms, 12 k-points, 48-point k-mesh for the field's response in a reduced basis): 21 min on 16 vCPUs (AMD EPYC)."]}}